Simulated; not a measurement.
{"material": "amorphous TeO₂", "defect": "Sb in place of Te", "method": "These results are calculated by density functional theory, in the hybrid HSE06 unless a key names another functional. The film is modelled by 6 periodic cells, with no surface, which were chosen from 8 for a low energy and a wide gap. First the learned potential PET-MAD-S 1.6 quenched them from the melt at about 50 K/ps, with springs to keep hot anions from pairing. r²SCAN then aged each by keeping whichever of over 100 local disturbances lowered it, and r²SCAN+rVV10 relaxed it to zero stress. Plain r²SCAN then relaxed its atoms once more. Each site is a random Te atom of a cell. The film only relaxes about the defect, and isn't melted or annealed with it, so an impurity that was there during growth may be bonded otherwise. Our plane-wave PAW DFT code relaxed each charge at fixed volume and spin, first in r²SCAN (500 eV) from distorted starts and from the neighbouring charges' structures, and then in HSE06 (450 eV) from the best of those, at Γ. Spin–orbit coupling and zero-point motion are left out. Charged cells have Kumagai and Oba's correction, and vertical levels that of Gake et al., both in our own code, with the film's dielectric constants from perturbation theory in r²SCAN, at Γ in one to three of its cells.", "known_error": "In our tests, mostly on vacancies, H and main-group guests in oxides and nitrides, a site's thermodynamic level in HSE06 moved by 0.05 eV in VASP at the same structures (root mean square), by 0.2 in a cell four times as large, and by 0.2 with 60% more starts, which moved a mean of six sites by 0.1. Most hardly moved, and a few by 1 eV or more. Those starts moved HSE06's vertical levels by 0.4 eV, and formation energies in both HSE06 and r²SCAN by 0.2, apart from two sites in Si₃N₄. Where we compared them, HSE06's gaps of such cells lay from about 1.5 eV under measured ones (SiO₂ and AlN) to about 1 over (Nb₂O₅), so whether a level near an edge is in a real film's gap isn't settled.", "check_against_measurements": "In HSE06, eleven vertical levels in amorphous oxides were 0.9 eV from measured absorption, photoemission and detrapping energies (root mean square), which misses our bar of 0.6, though an absorption also has the attraction that these leave out. The error in a change was 1.2 eV, against 2.1 for predicting none. HSE06's thermodynamic levels in two silicate glasses failed against redox potentials in melts: under 80% of pairs were in order, and changes were worse than predicting none. A melt compensates each charge and these cells don't, and the errors follow the defect's charge, by about 1 eV for each unit.", "definitions": "A level is the Fermi level at which two relaxed charges are equal in energy, whatever barrier lies between them. A vertical level keeps the atoms of its first charge, and has no attraction between electron and hole. Each method's edges are its own highest filled and lowest empty levels of the same cell with nothing added. They can be tail states, and they and the film's own traps can lie on the miscoordinated atoms that a fast quench leaves. U is the level at which a charge gains an electron less that at which it loses one. It is given only at sites where every carrier is on or beside the defect, and the spin on the Sb changes in both steps with no bond between anions made or broken, so its mean needn't be the difference of the mean levels. A carrier counts as spread if under about half of it lies in a sphere of 15 atoms' volume. So small a cell can't hold a shallow, hydrogen-like state. A state with no unpaired electron is spin-restricted. Each method has its own state of each charge, which is the lowest that it found, except that one with a spread carrier has to be 0.7 eV lower to count, and one with a carrier trapped elsewhere 0.5 eV. Charges that weren't tried can be lower, as the film itself can trap further carriers. A bond is any contact within 0.45 Å of the covalent radii's sum that no third atom bridges at over 80°. Formation energies have the Fermi level at the method's own valence edge, and exchange atoms with rhombohedral Sb and trigonal Te. They leave out what the glass itself gained, where undoing the defect shows a gain. If the Sb held all the change, its formal valence would be the charge plus 4. An atom's spin or share is that in its Voronoi cell.", "charges_tried": ["+1", "0", "−1"], "site": "3 of 6", "place_angstrom": [9.74, 10.68, 4.1], "bonds_of_the_Te_that_was_there_in_r2scan": "O at 1.89, O at 1.92, O at 2.06, O at 2.10 Å", "the_host_cells_atoms_by_number_of_bonds_in_r2scan": {"O": {"1": 4, "2": 59, "3": 5}, "Te": {"3": 6, "4": 21, "5": 7}}, "structure_before_relaxing_made_from_the_r2scan_host": {"lattice_angstrom": [[11.689, 0.413, 0.108], [0.408, 12.159, -0.186], [0.103, -0.189, 11.283]], "positions_angstrom": {"O1": [3.26, 4.94, 6.33], "O2": [4.18, 8.96, 10.59], "O3": [10.74, 4.18, 10.02], "O4": [5.55, 7.62, 1.23], "O5": [5.64, 3.93, 7.05], "O6": [0.35, 11.66, 9.03], "O7": [6.47, 4.13, 11.32], "O8": [8.82, 3.0, 3.57], "O9": [9.01, 12.42, 3.95], "O10": [1.46, 7.11, 0.15], "O11": [7.77, 5.45, 6.95], "O12": [10.88, 8.06, 4.29], "O13": [7.81, 9.71, 9.44], "O14": [1.95, 4.43, 10.61], "O15": [10.85, 7.01, 6.99], "O16": [8.89, 3.19, 0.95], "O17": [8.99, 0.51, 8.38], "O18": [0.44, 1.87, 5.2], "O19": [8.43, 5.95, 0.67], "O20": [6.99, 1.53, 10.5], "O21": [9.34, 10.75, 6.12], "O22": [8.94, 6.04, 4.64], "O23": [3.32, 7.07, 8.17], "O24": [5.22, 1.36, 7.02], "O25": [9.99, 0.0, 0.33], "O26": [1.69, 9.09, 3.88], "O27": [10.62, 7.76, 0.66], "O28": [4.15, 11.23, 5.41], "O29": [8.18, 9.56, 4.22], "O30": [6.61, 2.47, 1.99], "O31": [1.73, 1.72, 9.94], "O32": [3.09, 8.32, 1.69], "O33": [6.19, 5.41, 9.15], "O34": [1.6, 1.04, 2.68], "O35": [4.72, 3.92, 3.41], "O36": [8.31, 3.49, 9.14], "O37": [-0.43, -0.4, 6.59], "O38": [5.25, 12.32, 0.53], "O39": [4.53, 6.67, 3.9], "O40": [9.64, 10.31, 2.04], "O41": [8.12, 8.68, 0.53], "O42": [9.12, 7.38, 9.28], "O43": [6.41, 10.2, 6.38], "O44": [9.87, 3.98, 5.93], "O45": [3.16, 2.78, 8.02], "O46": [11.67, 6.57, 9.51], "O47": [6.04, 2.11, 4.54], "O48": [1.32, 6.47, 2.78], "O49": [2.12, 3.72, 2.27], "O50": [3.59, 11.19, 2.5], "O51": [4.33, 10.13, 8.07], "O52": [3.75, 5.55, 1.47], "O53": [4.48, 1.19, 9.74], "O54": [6.17, 12.07, 3.06], "O55": [6.7, 7.77, 7.94], "O56": [3.46, 1.34, 4.48], "O57": [1.02, 9.96, -0.29], "O58": [2.28, 9.59, 6.5], "O59": [5.37, 9.34, 3.53], "O60": [10.89, 2.61, 7.91], "O61": [13.44, 7.4, 5.84], "O62": [10.43, 5.86, 2.52], "O63": [10.73, 1.4, 2.59], "O64": [6.58, 7.69, 5.28], "O65": [7.82, 2.35, 6.4], "O66": [0.48, 2.58, 0.81], "O67": [7.73, 11.53, 0.38], "O68": [3.0, 11.38, 9.91], "Te69": [7.51, 4.32, 1.57], "Te70": [2.09, 5.96, 7.38], "Te71": [4.98, 1.97, 2.93], "Te72": [4.38, 9.57, 6.23], "Te73": [6.7, 0.92, 5.91], "Te74": [9.26, 10.42, 0.15], "Te75": [0.16, 5.71, -0.1], "Te76": [0.6, 11.78, -0.38], "Te77": [10.84, 6.19, 4.36], "Te78": [8.11, 4.29, 5.34], "Te79": [10.57, 11.31, 7.82], "Te80": [9.13, 7.36, 1.74], "Te81": [5.95, 5.99, 7.35], "Te82": [7.79, 8.96, 6.11], "Te83": [2.77, 12.04, 4.05], "Te84": [2.89, 9.55, 9.37], "Te85": [10.13, 6.02, 8.36], "Te86": [2.26, 3.03, 0.23], "Te87": [6.46, 3.32, 9.58], "Te88": [9.98, 2.54, 9.64], "Te89": [4.12, 3.04, 6.4], "Te90": [8.81, 1.54, 2.38], "Te91": [10.5, 1.92, 6.14], "Te92": [3.95, 7.2, 0.35], "Te93": [7.35, 7.98, 9.83], "Te94": [6.05, 7.59, 3.32], "Te95": [1.2, 8.15, 1.98], "Te96": [6.43, 12.06, 10.26], "Te97": [5.39, 10.77, 1.97], "Te98": [0.35, 2.43, 2.8], "Te99": [0.9, 8.7, 5.53], "Te100": [2.93, 0.85, 8.75], "Te101": [3.2, 5.15, 3.25], "Sb102": [9.74, 10.68, 4.1]}}, "gap_in_hse06_ev": 3.94, "gap_in_r2scan_ev": 3.1, "levels": [{"charges": "+1/0", "above_valence_edge_in_hse06_ev": 1.86, "below_conduction_edge_in_hse06_ev": 2.08, "above_valence_edge_in_r2scan_ev": 1.19}, {"charges": "0/−1", "above_valence_edge_in_hse06_ev": 0.67, "below_conduction_edge_in_hse06_ev": 3.27, "above_valence_edge_in_r2scan_ev": 0.23}, {"charges": "+1/−1", "above_valence_edge_in_hse06_ev": 1.27, "below_conduction_edge_in_hse06_ev": 2.68, "above_valence_edge_in_r2scan_ev": 0.71}], "vertical_levels": [{"from_charge": "+1", "to_charge": "0", "above_valence_edge_in_hse06_ev": 3.38, "below_conduction_edge_in_hse06_ev": 0.56}, {"from_charge": "0", "to_charge": "+1", "above_valence_edge_in_hse06_ev": -0.1, "below_conduction_edge_in_hse06_ev": 4.05, "notes_on_hse06": ["Here it lies within the valence band."]}, {"from_charge": "0", "to_charge": "−1", "above_valence_edge_in_hse06_ev": 2.03, "below_conduction_edge_in_hse06_ev": 1.91}], "u_by_charge_in_hse06_ev": {"0": -1.19}, "states_in_hse06": [{"charge": "+1", "unpaired_electrons": 0, "lowest_of_the_charges_tried_at_fermi_levels": "below 1.27 eV", "formation_energy_in_r2scan_ev": -1.11, "correction_included_in_hse06_ev": 0.03, "bonds_of_the_added_Sb": "O at 1.88, O at 1.88, O at 1.91, O at 1.97, O at 2.14 Å", "unpaired_electrons_tried_in_either_method": [0], "starts": {"HSE06": 1, "r²SCAN": 13}, "largest_force_ev_per_angstrom": 0.025, "relaxed_positions_of_atoms_that_moved_over_0.15_angstrom": {"O1": [3.32, 4.78, 6.27], "O2": [4.0, 9.09, 10.71], "O3": [10.56, 4.43, 10.15], "O6": [-0.38, 11.57, 9.36], "O7": [6.33, 4.07, 11.35], "O9": [9.26, 12.27, 3.76], "O12": [10.46, 8.34, 3.93], "O15": [10.81, 7.27, 7.01], "O16": [8.82, 3.19, 0.66], "O17": [9.02, -0.03, 7.57], "O18": [0.59, 2.22, 5.31], "O19": [8.28, 5.94, 0.55], "O20": [6.89, 1.48, 10.34], "O21": [11.14, 10.73, 5.04], "O22": [8.81, 6.18, 4.6], "O23": [3.54, 6.84, 8.22], "O24": [5.46, 1.33, 7.05], "O25": [10.15, -0.29, 0.88], "O28": [3.96, 11.29, 5.52], "O29": [8.07, 9.85, 4.61], "O34": [1.69, 1.19, 2.71], "O36": [8.16, 3.55, 9.15], "O37": [0.06, 0.19, 7.04], "O39": [4.68, 6.61, 3.9], "O40": [9.51, 9.94, 2.02], "O43": [6.17, 10.23, 6.56], "O44": [9.95, 4.12, 5.72], "O48": [1.06, 6.56, 2.85], "O51": [4.1, 10.09, 8.14], "O53": [4.34, 0.97, 9.74], "O58": [2.02, 9.68, 6.53], "O60": [10.67, 2.95, 7.99], "O61": [13.81, 7.45, 5.91], "O62": [10.28, 5.84, 2.49], "O63": [10.87, 1.5, 2.68], "O65": [7.96, 2.46, 6.32], "O68": [2.5, 11.34, 9.67], "Te69": [7.5, 4.16, 1.52], "Te70": [2.25, 5.9, 7.33], "Te72": [4.2, 9.63, 6.3], "Te73": [6.9, 0.98, 5.9], "Te77": [10.65, 6.45, 4.24], "Te79": [11.06, 11.39, 7.61], "Te80": [9.03, 7.28, 1.6], "Te82": [7.56, 9.01, 6.38], "Te84": [2.7, 9.44, 9.44], "Te85": [10.23, 6.14, 8.32], "Te88": [9.83, 2.82, 9.8], "Te90": [8.99, 1.39, 2.46], "Te91": [10.68, 2.15, 6.23], "Te98": [0.45, 2.58, 2.78], "Sb102": [9.72, 10.35, 3.87]}}, {"charge": "0", "unpaired_electrons": 1, "carriers": "on or beside the defect", "formation_energy_in_r2scan_ev": 0.08, "bonds_of_the_added_Sb": "O at 1.94, O at 1.95, O at 2.02, O at 2.02 Å", "atoms_with_most_spin": [{"atom": "Sb102", "spin": 0.38}, {"atom": "O21", "spin": 0.22, "from_the_added_atom_angstrom": 2.0, "bonds": "Sb at 2.02, Te at 2.13 Å"}, {"atom": "O40", "spin": 0.11, "from_the_added_atom_angstrom": 2.0, "bonds": "Te at 1.95, Sb at 2.02 Å"}], "other_minima": [{"uncorrected_energy_over_this_in_hse06_ev": -0.16, "unpaired_electrons": 1, "carriers": "some trapped elsewhere in the film"}], "unpaired_electrons_tried_in_either_method": [1], "starts": {"HSE06": 2, "r²SCAN": 15}, "largest_force_ev_per_angstrom": 0.027, "relaxed_positions_of_atoms_that_moved_over_0.15_angstrom": {"O8": [8.76, 3.03, 3.42], "O21": [9.56, 10.75, 6.01], "O37": [-0.31, -0.27, 6.62]}}, {"charge": "−1", "unpaired_electrons": 0, "carriers": "on or beside the defect", "lowest_of_the_charges_tried_at_fermi_levels": "above 1.27 eV", "formation_energy_in_r2scan_ev": 0.31, "correction_included_in_hse06_ev": 0.06, "bonds_of_the_added_Sb": "O at 1.98, O at 2.00, O at 2.10, O at 2.26 Å", "unpaired_electrons_tried_in_either_method": [0, 2], "starts": {"HSE06": 1, "r²SCAN": 20}, "largest_force_ev_per_angstrom": 0.029, "relaxed_positions_of_atoms_that_moved_over_0.15_angstrom": {"O25": [10.07, -0.07, 0.46], "Te79": [10.42, 11.29, 7.81]}}]}